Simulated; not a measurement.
{"formula": "LuOCl", "space_group": "R-3m", "property": "Bader charges", "method": {"name": "r²SCAN+rVV10, with Bader's analysis of the density", "program": "our DFT code", "known_error": "In our tests on over 100 crystals, our DFT code's and VASP's mean charges of an element differed by 0.01 e in the median, and by about 0.3 e at most, in perchlorates, where our DFT code's match a calculation with all the electrons."}, "notes": ["A Bader charge is not an oxidation state: in a salt it's usually smaller, and in an alloy it also counts how the atoms share the space.", "Our own script averages the atoms' charges, and gives any maximum of the density on a bond between two like atoms of a non-metal or metalloid to those atoms.", "The remaining notes are on the crystal's structure and ground state.", "The gap in r²SCAN+rVV10 is typically 20 to 30% too narrow, by our tests."], "caution": "The crystal's structure or ground state is in some doubt; see the notes after the results.", "values": {"mean_charges_e": {"Lu": 2.16, "O": -1.42, "Cl": -0.74}, "mean_basin_volumes_Å3": {"Lu": 12.2, "O": 13.3, "Cl": 28.8}}, "structure": {"cell": {"a": 3.685, "c": 27.727}, "sites": [["Lu", "6c", 0, 0, 0.2172], ["O", "6c", 0, 0, 0.1366], ["Cl", "6c", 0, 0, 0.3877]], "relaxed_in": "r²SCAN+rVV10", "starting_structure": "a calculated one from the Alexandria database"}, "ground_state": {"method": "r²SCAN+rVV10", "program": "our DFT code", "energy_above_hull_meV_per_atom": 0, "magnetic_order": "none"}, "notes_on_the_results": {"notes": ["The remaining notes are on the crystal's structure and ground state.", "Learned potentials relaxed some other structures of this formula and put them higher, and DFT didn't calculate them, so one may still be lower."]}, "run_times": {"this_property": ["Our DFT code, r²SCAN+rVV10 single point with Bader charges (6 atoms, 432 k-points): 13 s on 4 vCPUs (AMD EPYC)."]}}